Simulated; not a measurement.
{"material": "amorphous SiO₂/largely crystalline HfO₂ with an oxide layer of 50% Ge and 50% Sr", "family": "dipole layers between amorphous silica and largely crystalline hafnia", "design": {"dopant": "Ge", "codopant": "Sr", "share": 50}, "added_cations_1e14_per_cm2": {"Ge": 3.63, "Sr": 3.63}, "method": "Learned potentials made this structure. NEP89 quenched the two films, and PET-MAD relaxed them, and then, with every mass set to 25 u, melted the middle of the stack at 5000 K, held it at 3200 K for 4.5 ps, cooled it to 1400 K in 9 ps and then to 100 K, and relaxed it. r²SCAN at 500 eV (PAW, Γ point, dipole correction) then relaxed it for up to 12 steps, towards 0.12 eV/Å. Atoms tagged 0 stayed where the potentials put them, and those tagged 2 moved as one body. The undoped stacks' and crystalline oxides' values were calculated beforehand in the DFT code, with the same PAW files. A threshold shift is the vacuum step of a blank, which is the same stack with a layer of HfO₂, less this stack's.", "check_against_measurements": "This method missed its check: for six elements, differences between mean shifts were 0.32 V off, where 0.25 was allowed and predicting no change gives 0.44. That supports a large change's direction, and not its size. The other quantities are unchecked. No measured shift was compared for Ge. Measured with Sr alone, in other stacks: the most negative of five caps of unknown dose (Kirsch et al., Applied Physics Letters, 2008), whose shifts were 0.25 to 0.6 V in size (Sivasubramani et al., VLSI Symposium 2007).", "limits": "There is no silicon channel, gate metal or fixed charge, and the layer was put at the interface by hand. The potentials have no explicit long-range electrostatics. PET-MAD's energies favour large dipoles more than r²SCAN's do, so it probably exaggerates differences between layers. The slab's free faces can set its gap. The melt's height is fixed by an assumed volume for each oxide, which the added thickness mostly repeats.", "note": "This is one small glass. Its step scatters from glass to glass by 0.6 to 1.2 V, depending on the layer, so only the mean of many is a prediction. A state's shares are as the DFT code divides it among the atoms, and another division would give other shares.", "zero_of_the_shifts": "The blank only adds HfO₂ to HfO₂, which should shift nothing, yet its vacuum step lies 0.26 ± 0.05 V from that of the stack with no layer, for an unknown cause. So the zero of these shifts is unsure by about that much, and those from the blank were mostly more negative than the measured ones.", "threshold_shift_of_all_cells_V": {"mean": -0.64, "standard_error": 0.074, "cells": 128, "mean_from_the_stack_with_no_layer": -0.375}, "r2SCAN": {"vacuum_step_hafnia_less_silica_eV": -0.155, "slab_gap_eV": 3.583, "highest_filled_state_shares": {"O": 0.96, "Si": 0.0, "Hf": 0.04, "Sr": 0.0, "Ge": 0.0}, "lowest_empty_state_shares": {"O": 0.6, "Si": 0.06, "Hf": 0.14, "Sr": 0.05, "Ge": 0.15}, "threshold_shift_V": -1.489, "largest_force_left_eV_per_angstrom": 0.056, "dopants": {"Ge": {"effective_coordination_number": 4.24, "oxygen_bond_angstrom": 1.782, "share_of_its_oxygens_on_Si": 0.31, "share_of_its_oxygens_on_Hf": 0.62}, "Sr": {"effective_coordination_number": 5.9, "oxygen_bond_angstrom": 2.594, "share_of_its_oxygens_on_Si": 0.25, "share_of_its_oxygens_on_Hf": 0.88}}, "Si_O_Si_bridges": 43, "oxygens_on_one_Si": 10, "O_O_bonds": 0}, "structure_from_the_learned_potentials": {"cell_angstrom": [10.5, 10.5, 29.0], "elements": "O O O O O O Si Si Si O O O Si O Si Si Si Si O O O O O Si O O O Si O O Si O O O Si O O O Si O O Si O O O O O Si Si O Si O O O O O Si O O Si O Si O Si Si Si O O Si O O O O Hf Hf O Hf Hf O O Hf O O O Hf O O O O O O O Hf O Hf O O O O O Hf Hf O O O Hf Hf Hf O Hf O Hf O O O Hf O Hf O O O O O Hf O O O O O Hf O O Hf O Hf O O O Hf O O Hf Hf O O Sr Ge Ge O Sr O O Sr O Ge O O O Ge Sr O O O O", "tags": "11001100000011010001100001110101101101101100000100001011100001010101011112222112122221212122212121222122211211112112121221211112221211111111221211111111111111111111", "positions_angstrom": [[0.823, 5.493, 12.102], [3.138, 5.348, 10.676], [2.245, 6.961, 5.908], [9.739, 0.756, 5.121], [9.76, 1.598, 9.474], [7.738, 10.304, 9.44], [4.377, 3.445, 6.689], [8.325, 4.834, 6.469], [2.793, 5.748, 6.836], [3.972, 4.904, 6.057], [1.731, 2.239, 8.759], [9.006, 8.667, 5.449], [5.848, 9.912, 12.207], [4.87, 8.64, 12.533], [6.05, 4.673, 8.697], [8.865, 9.866, 12.912], [5.438, 9.182, 6.525], [8.047, 7.608, 6.246], [8.058, 1.578, 6.892], [5.45, 3.305, 14.862], [3.683, 7.855, 10.328], [2.16, 9.079, 7.658], [0.265, 2.458, 6.698], [9.608, 6.411, 8.48], [4.755, 3.789, 8.249], [7.002, 4.137, 9.882], [3.161, 9.601, 14.951], [8.547, 0.917, 10.285], [3.973, 8.956, 5.85], [8.674, 10.426, 14.403], [6.451, 1.424, 6.769], [1.262, 1.201, 11.23], [8.126, 2.563, 14.603], [10.213, 9.863, 7.328], [10.224, 4.877, 11.078], [0.554, 3.679, 10.406], [1.187, 9.284, 5.25], [5.453, 6.014, 9.413], [6.928, 3.583, 14.201], [9.506, 5.06, 7.582], [9.643, 5.987, 10.04], [2.465, 5.502, 12.172], [5.422, 9.258, 8.168], [1.712, 4.614, 7.308], [3.032, 2.526, 6.575], [6.487, 8.022, 6.119], [5.645, 2.652, 6.057], [3.895, 6.402, 9.648], [9.346, 2.083, 6.031], [3.34, 6.514, 8.148], [2.411, 8.58, 6.122], [6.914, 4.845, 7.316], [7.39, 9.352, 12.409], [8.411, 7.38, 7.855], [0.513, 9.431, 9.81], [0.516, 2.656, 16.756], [0.707, 2.142, 9.99], [0.404, 7.352, 8.251], [8.251, 6.157, 5.532], [1.647, 2.975, 7.33], [6.047, 0.08, 5.966], [3.447, 8.27, 11.875], [5.942, 1.275, 8.302], [7.497, 3.542, 11.29], [10.173, 9.781, 5.707], [6.106, 10.377, 9.151], [8.738, 3.546, 5.548], [5.484, 10.312, 10.643], [0.667, 8.96, 8.272], [6.581, 3.721, 12.603], [2.423, 9.543, 11.983], [5.443, 0.578, 13.217], [4.966, 6.383, 15.391], [2.022, 4.473, 22.347], [9.019, 4.467, 22.353], [0.27, 0.332, 22.055], [0.275, 7.057, 23.448], [7.234, 8.524, 19.828], [3.131, 1.567, 16.044], [7.273, 5.582, 22.068], [7.999, 0.864, 18.839], [7.273, 0.333, 22.062], [5.524, 5.913, 23.879], [0.254, 3.054, 21.864], [3.771, 1.804, 23.448], [2.769, 3.141, 18.873], [2.02, 0.664, 23.865], [3.027, 4.202, 16.725], [5.519, 3.101, 23.832], [5.822, 9.826, 20.043], [2.03, 8.357, 23.811], [3.789, 8.306, 21.86], [0.266, 1.805, 23.447], [5.44, 8.664, 16.541], [3.78, 7.059, 23.447], [6.828, 6.723, 19.065], [9.026, 8.354, 23.825], [10.19, 5.166, 15.259], [2.026, 5.917, 23.871], [2.014, 3.104, 23.814], [5.525, 9.719, 22.343], [9.59, 8.322, 17.208], [9.022, 0.659, 23.873], [3.774, 0.333, 22.053], [5.53, 8.355, 23.823], [7.083, 4.295, 19.153], [6.139, 6.864, 17.158], [5.525, 4.468, 22.356], [0.053, 8.023, 15.461], [3.849, 4.945, 18.716], [5.253, 4.473, 20.106], [9.541, 1.451, 15.618], [5.516, 0.658, 23.871], [7.856, 9.162, 17.981], [2.245, 8.677, 17.232], [7.269, 1.805, 23.455], [0.508, 6.485, 17.57], [9.021, 9.718, 22.346], [2.066, 9.468, 20.127], [9.028, 5.911, 23.877], [3.779, 3.054, 21.867], [10.314, 10.27, 17.111], [3.777, 5.581, 22.063], [1.791, 10.452, 16.199], [0.083, 8.446, 18.941], [2.232, 5.78, 19.694], [7.526, 1.963, 10.946], [9.012, 3.102, 23.831], [7.267, 3.052, 21.87], [2.023, 9.723, 22.34], [8.834, 9.855, 20.195], [0.271, 5.58, 22.062], [3.652, 7.969, 15.938], [3.895, 6.912, 17.983], [0.455, 10.451, 19.286], [9.763, 1.6, 19.244], [1.952, 0.823, 18.161], [6.669, 2.291, 19.104], [3.987, 4.714, 15.066], [8.713, 4.545, 20.2], [0.269, 8.304, 21.862], [7.277, 7.059, 23.454], [1.999, 7.653, 19.011], [7.279, 8.303, 21.865], [8.447, 4.27, 17.477], [3.028, 1.191, 13.367], [0.766, 6.451, 15.801], [8.604, 5.197, 16.024], [9.306, 0.381, 11.64], [0.12, 4.079, 18.993], [8.023, 1.145, 16.904], [3.049, 4.432, 13.265], [4.311, 1.484, 19.893], [8.92, 4.19, 11.74], [2.238, 2.56, 17.237], [7.434, 5.037, 14.747], [2.414, 6.366, 15.292], [5.653, 4.913, 17.568], [0.75, 9.943, 11.451], [6.126, 0.412, 15.516], [8.136, 6.862, 16.538], [2.864, 6.998, 12.68], [0.758, 0.795, 14.714], [10.276, 9.015, 12.644]]}, "structure_after_r2SCAN": {"cell_angstrom": [10.5, 10.5, 29.0], "elements": "O O O O O O Si Si Si O O O Si O Si Si Si Si O O O O O Si O O O Si O O Si O O O Si O O O Si O O Si O O O O O Si Si O Si O O O O O Si O O Si O Si O Si Si Si O O Si O O O O Hf Hf O Hf Hf O O Hf O O O Hf O O O O O O O Hf O Hf O O O O O Hf Hf O O O Hf Hf Hf O Hf O Hf O O O Hf O Hf O O O O O Hf O O O O O Hf O O Hf O Hf O O O Hf O O Hf Hf O O Sr Ge Ge O Sr O O Sr O Ge O O O Ge Sr O O O O", "tags": "11001100000011010001100001110101101101101100000100001011100001010101011112222112122221212122212121222122211211112112121221211112221211111111221211111111111111111111", "positions_angstrom": [[0.75, 5.504, 12.085], [3.067, 5.386, 10.65], [2.245, 6.961, 5.908], [9.739, 0.756, 5.121], [9.724, 1.615, 9.418], [7.728, 10.289, 9.411], [4.377, 3.445, 6.689], [8.325, 4.834, 6.469], [2.793, 5.748, 6.836], [3.972, 4.904, 6.057], [1.731, 2.239, 8.759], [9.006, 8.667, 5.449], [5.795, 9.942, 12.14], [4.813, 8.686, 12.506], [6.05, 4.673, 8.697], [8.791, 9.886, 12.834], [5.438, 9.182, 6.525], [8.047, 7.608, 6.246], [8.058, 1.578, 6.892], [5.162, 3.269, 14.624], [3.7, 7.886, 10.281], [2.16, 9.079, 7.658], [0.265, 2.458, 6.698], [9.608, 6.411, 8.48], [4.755, 3.789, 8.249], [7.102, 4.146, 9.77], [2.922, 9.834, 14.715], [8.517, 0.932, 10.239], [3.973, 8.956, 5.85], [8.484, 10.433, 14.315], [6.451, 1.424, 6.769], [1.199, 1.266, 11.204], [7.886, 2.686, 14.295], [10.213, 9.863, 7.328], [10.15, 4.887, 11.074], [0.477, 3.72, 10.338], [1.187, 9.284, 5.25], [5.436, 5.98, 9.451], [6.612, 3.613, 13.956], [9.506, 5.06, 7.582], [9.59, 6.009, 10.04], [2.39, 5.565, 12.147], [5.422, 9.258, 8.168], [1.712, 4.614, 7.308], [3.032, 2.526, 6.575], [6.487, 8.022, 6.119], [5.645, 2.652, 6.057], [3.882, 6.411, 9.652], [9.346, 2.083, 6.031], [3.34, 6.514, 8.148], [2.411, 8.58, 6.122], [6.914, 4.845, 7.316], [7.333, 9.364, 12.285], [8.411, 7.38, 7.855], [0.491, 9.464, 9.788], [0.109, 2.879, 16.477], [0.656, 2.179, 9.954], [0.404, 7.352, 8.251], [8.251, 6.157, 5.532], [1.647, 2.975, 7.33], [6.047, 0.08, 5.966], [3.404, 8.341, 11.805], [5.942, 1.275, 8.302], [7.45, 3.542, 11.208], [10.173, 9.781, 5.707], [6.101, 10.377, 9.136], [8.738, 3.546, 5.548], [5.426, 10.334, 10.588], [0.667, 8.96, 8.272], [6.344, 3.758, 12.349], [2.41, 9.628, 11.872], [5.403, 0.647, 13.101], [4.601, 6.626, 15.016], [1.573, 4.698, 21.911], [8.57, 4.692, 21.917], [-0.178, 0.557, 21.619], [-0.173, 7.282, 23.012], [6.809, 8.717, 19.366], [2.796, 1.855, 15.792], [6.824, 5.807, 21.632], [7.543, 1.122, 18.562], [6.824, 0.558, 21.626], [5.076, 6.138, 23.443], [-0.194, 3.278, 21.428], [3.323, 2.029, 23.012], [2.28, 3.373, 18.636], [1.572, 0.889, 23.429], [2.543, 4.418, 16.501], [5.07, 3.326, 23.396], [5.457, 10.083, 19.556], [1.582, 8.582, 23.375], [3.34, 8.531, 21.424], [-0.182, 2.03, 23.011], [5.015, 8.779, 16.363], [3.331, 7.284, 23.012], [6.403, 6.879, 18.615], [8.577, 8.579, 23.389], [9.826, 5.291, 14.894], [1.577, 6.142, 23.435], [1.565, 3.328, 23.378], [5.077, 9.944, 21.908], [9.233, 8.562, 16.759], [8.573, 0.884, 23.437], [3.326, 0.558, 21.617], [5.081, 8.58, 23.387], [6.651, 4.534, 18.766], [5.835, 7.013, 16.677], [5.076, 4.693, 21.92], [-0.3, 8.125, 15.059], [3.337, 5.18, 18.435], [4.837, 4.747, 19.7], [9.276, 1.646, 15.376], [5.068, 0.883, 23.435], [7.459, 9.348, 17.514], [1.784, 8.896, 16.885], [6.821, 2.03, 23.019], [0.093, 6.664, 17.219], [8.572, 9.943, 21.91], [1.612, 9.677, 19.72], [8.58, 6.136, 23.441], [3.331, 3.279, 21.431], [9.995, 10.497, 16.753], [3.328, 5.806, 21.627], [1.51, 10.693, 15.877], [-0.389, 8.649, 18.542], [1.717, 5.961, 19.416], [7.468, 1.967, 10.865], [8.564, 3.327, 23.395], [6.819, 3.277, 21.434], [1.575, 9.948, 21.904], [8.397, 10.044, 19.771], [-0.177, 5.804, 21.626], [3.224, 8.12, 15.664], [3.317, 7.092, 17.67], [-0.005, 10.646, 18.923], [9.327, 1.819, 18.926], [1.577, 1.057, 17.852], [6.193, 2.543, 18.702], [3.861, 4.806, 15.073], [8.264, 4.769, 19.797], [-0.179, 8.529, 21.426], [6.829, 7.284, 23.018], [1.518, 7.83, 18.656], [6.83, 8.528, 21.429], [7.999, 4.532, 17.127], [3.072, 1.548, 13.219], [0.406, 6.572, 15.462], [8.254, 5.378, 15.644], [9.253, 0.446, 11.612], [-0.302, 4.292, 18.682], [7.71, 1.396, 16.646], [2.982, 4.489, 13.213], [3.852, 1.675, 19.471], [8.851, 4.182, 11.74], [1.816, 2.769, 16.99], [6.985, 5.121, 14.48], [2.067, 6.493, 15.031], [5.088, 5.09, 17.052], [0.728, 10.006, 11.429], [5.978, 0.324, 15.389], [7.794, 7.072, 16.062], [2.754, 7.091, 12.581], [0.48, 1.025, 14.404], [10.217, 9.062, 12.562]]}, "run_times": ["melt and quench of 2 cells with the learned potential PET-MAD, 64 runs (164 atoms): 3,518 to 6,139 s each on 4 vCPUs (AMD EPYC).", "r²SCAN relaxation, 128 runs (164 atoms): 112 to 991 s each on 16 vCPUs (AMD EPYC, Intel Xeon).", "HSE06 single point, 4 runs (164 atoms): 433 to 729 s each on 16 vCPUs (AMD EPYC, Intel Xeon)."]}